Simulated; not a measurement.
{"formula": "HgGa2Po4", "space_group": "I-4", "property": "relaxed structure and formation energy", "method": {"name": "r²SCAN+rVV10", "program": "our DFT code", "known_error": "On compounds with a large volume per atom in our tests, it missed measured formation enthalpies by 0.06 eV per atom and volumes by 1.7% on average."}, "notes": ["A learned potential took the relaxation's first steps, and DFT finished it. No distortion of lower symmetry was looked for, except any that an order of spins or orbitals brings, so the crystal may be unstable against one.", "The hull is built from a list of measured and predicted phases of these elements, in the same method. Most of those were relaxed by a learned potential and then loosely by DFT, which in a few left the potential's cell as it was.", "Without spin–orbit coupling, which lowers free atoms of Tl, Pb, Bi and Po, the cohesive energy is too high.", "The density takes Po's mass number as 209.", "A label such as Ga1 counts that element's sites, in the structure's order.", "Nearly all the compounds of Po from which the hull is built are copies of like elements' compounds, so a missing competing phase is likelier than usual.", "Polonium has no stable isotope, so this crystal is radioactive.", "Without spin–orbit coupling, the gap in r²SCAN+rVV10 of a compound of Pb, Bi or Po can be far wider than the real one, as it is in PbTe and Bi₂Te₃.", "With spin–orbit coupling a gap in r²SCAN+rVV10 is usually too narrow, so it needn't be nearer the real one than the gap without."], "caution": "Some of these results are doubtful; see the notes after them.", "structure": {"cell": {"a": 6.308, "c": 12.156}, "sites": [["Hg", "2a", 0, 0, 0], ["Ga", "2b", 0, 0, 0.5], ["Ga", "2c", 0, 0.5, 0.25], ["Po", "8g", 0.2177, 0.2559, 0.6412]], "relaxed_in": "r²SCAN+rVV10", "before_relaxation": {"source": "a guess, made by putting other elements into another crystal's structure, with its cell estimated from like compounds, by learned potentials and a fit to DFT's volumes", "space_group": "I-4", "cell": {"a": 6.371, "c": 12.212}, "sites": [["Hg", "2a", 0, 0, 0], ["Ga", "2b", 0, 0, 0.5], ["Ga", "2c", 0, 0.5, 0.25], ["Po", "8g", 0.2196, 0.2525, 0.6397]]}}, "values": {"formation_energy_eV_per_atom": -0.177, "energy_above_hull_meV_per_atom": 0, "cohesive_energy_eV_per_atom": 2.55, "band_gap_eV": 0.13, "gap_is_direct": true, "least_direct_gap_eV": 0.13, "density_g_per_cm3": 8.07, "volume_Å3_per_atom": 34.55, "magnetic_order": "none", "formation_energy_with_spin_orbit_eV_per_atom": -0.112, "band_gap_with_spin_orbit_eV": 0.0, "states_at_fermi_level_with_spin_orbit_per_eV_per_atom": 0.019, "dimensions_of_bonding": 3, "is_polar": false, "nearest_neighbours_Å": {"Ga–Po": 2.73, "Hg–Po": 2.91}, "neighbours": {"Hg": "4 Po at 2.91 Å [tetrahedron]", "Ga1": "4 Po at 2.73 Å [tetrahedron, angles 102 to 113°]", "Ga2": "4 Po at 2.74 Å [tetrahedron, angles 103 to 122°]", "Po": "2 Ga at 2.73 and 2.74 Å and 1 Hg at 2.91 Å"}, "shortest_distances_of_other_pairs_Å": {"Po–Po": 3.94}, "lowest_mixture_of_other_formulas": [{"formula": "GaPo", "space_group": "C2/m", "share_of_atoms": 0.381, "formation_energy_eV_per_atom": -0.25, "structure_is_by_analogy": true}, {"formula": "Ga2Po5", "space_group": "I4/m", "share_of_atoms": 0.333, "formation_energy_eV_per_atom": -0.164, "structure_is_by_analogy": true}, {"formula": "HgPo", "space_group": "P3_121", "share_of_atoms": 0.286, "formation_energy_eV_per_atom": -0.047, "structure_is_by_analogy": true}], "energy_above_that_mixture_meV_per_atom": -14}, "notes_on_the_results": {"notes": ["The values with spin–orbit coupling rest on a further run, with no atom moved. All the others leave it out. In our tests on six compounds, our DFT code and VASP differed by 0.01 eV per atom on average in the coupling's effect on the formation energy. The states at the Fermi level that it has with the coupling are averaged over about 0.1 eV, and the mesh of k-points doesn't resolve so few.", "With a gap as narrow as this crystal's, r²SCAN+rVV10 can put the wrong valley lowest, as it does in Ge.", "The formation energy is relative to solid Hg, α-Ga and simple cubic Po.", "The HgPo in the mixture lies 56 meV per atom below a measured form, which is in space group Fm-3m (COD 1523090).", "Another structure of this formula, one built by analogy with a form of HgGa₂Te₄, in space group I-42m, lies 8 meV per atom above the crystal.", "The relaxed crystal is itself among the listed phases, one built by analogy with a form of HgGa₂Te₄.", "No moments survive from a start with parallel spins.", "The band gap is direct, at Γ.", "With spin–orbit coupling it has no gap, as the valence and conduction bands overlap by at least 0.24 eV."]}, "run_times": {"relaxation_and_ground_state": ["The learned potential PET-MAD, first guess at the structure, which DFT may not use (7 atoms): 16 s on 4 vCPUs (AMD EPYC).", "Our DFT code, r²SCAN+rVV10 single point, 6 runs (7 atoms): from 9 s (4×4×4 k-mesh, light settings) to 64 s (144 k-points) on 4 vCPUs, summing to 3.8 min.", "Our DFT code, r²SCAN+rVV10 relaxation (7 atoms, 75 k-points, 9 steps): 2.8 min on 4 vCPUs (AMD EPYC).", "Our DFT code, r²SCAN+rVV10 single point with band energies (7 atoms, 5×5×5 k-mesh, bands at 80 k-points): 44 s on 16 vCPUs (Intel Xeon).", "Our DFT code, r²SCAN+rVV10 single point with band energies, 2 runs (7 atoms, 5×5×5 k-mesh, bands at 3 k-points): 32 to 58 s each on 4 vCPUs (Intel Xeon).", "Our DFT code, r²SCAN+rVV10+SOC single point with band energies, 2 runs (7 atoms, 4×4×4 k-mesh): 77 s (bands at 8 k-points) and 3.6 min (with a search for the band edges over many further k-points) on 16 vCPUs (Intel Xeon).", "Our DFT code, r²SCAN+rVV10+SOC single point with density of states (7 atoms, 75 k-points, 600-point k-mesh for the density of states): 3.8 min on 16 vCPUs (Intel Xeon).", "Together these used 3.1 vCPU-hours."]}}